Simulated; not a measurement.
{"subject": "Segregation of Si in place of Cu to the metastable form of the coincidence interface of Al-terminated θ-CuAl2(001) with Ta-terminated WC-type TaN(0001)", "series": ["Guests in place of Cu at the metastable form of the coincidence interface of Al-terminated θ-CuAl2(001) with Ta-terminated WC-type TaN(0001), in which the guest changes", "Si in place of Cu at the interfaces of CuAl2 (θ phase), in which the other material or the faces that meet changes"], "method": "Plane-wave PAW r²SCAN, at a cutoff of 510 eV, with no spin–orbit coupling, zero-point energy or entropy. The periodic cell has 198 sites and one guest for every 1.08 nm² of the interface, 8.5 Å from its images. Its size is fixed, and its second interface, whose atoms are held, is 13.0 Å away across the CuAl2. The learned potential PET-MAD proposed forms at the interface from 45 starts. r²SCAN relaxed 6 of those forms, mostly the likeliest to be lowest. The perfect crystal, in a cell of 96 sites, was searched likewise. Throughout, the perfect crystal included, the guest replaces one Cu atom. It may prefer another sort of site, which isn't compared here. A guest beside a vacancy wasn't tried, and a large one may lie lower there. Nor was it tried on the sites of the TaN or inside that, where it may lie lower. Relaxations ran to 0.015 eV/Å, looser than the program's default, on 4 k-points with a Gaussian smearing of 0.25 eV. Each energy is a single point on 22 k-points, at a smearing of 0.15 eV, with a search for lower electronic states, extrapolated to no smearing. In those the program solves a few k-points and interpolates to the rest, which isn't its default, and the search's trials take a coarser mesh. The other cells' meshes are about as dense. The other methods are such single points on r²SCAN's lowest structures, scaled to their own volume of CuAl2: PBEsol (480 eV, lengths × 1.0011) and RPBE (480 eV, lengths × 1.0199). Neighbours are an element's atoms up to 1.25 times as far as its nearest. A Bader charge is left out where the program warned that the basins are ill-defined. A segregation energy is a form's energy less that of the guest's lowest form in the perfect crystal, so a negative one means that the interface binds it. Whether the guest would dissolve or precipitate isn't tested.", "known_errors": "In our tests on 6 cases at interfaces, twice the area moved the lowest segregation energy by 0.04 eV on average (8% of the mean size, and at most 0.11 eV), and the change in the work of separation by 0.07 eV on average (8% of the mean size, and at most 0.18 eV). Harder searches on other potentials found a form over 0.05 eV lower, in the bulk or at the interface, in none of 20 random cases, and on the faces in 4 of 20. None of those tests had a compound wire or SiO2. ", "lab_check": "Too few measurements could be compared to pass or fail our segregation energies at interfaces. Against the only one, a loosely measured enthalpy at Al's interface with Al₂O₃, r²SCAN bound the guest too weakly, by 57% of the measured size.", "clean_interface": {"method": "r²SCAN", "surface_cells_of_wire_and_partner": [3, 15], "angle_between_their_shortest_lattice_vectors_deg": 15.0, "wire_strain_percent": 0, "partner_principal_strains_percent": [0.1, -3.7], "wire_thickness_A": 13.0, "partner_thickness_A": 11.0, "wire_atoms_in_a_full_layer": 18, "wire_atoms_added_at_the_interface": 3, "wires_outer_layers": [{"atoms": 15, "spacing_from_the_partners_first_layer_A": 2.29}], "pairs_across_the_interface": {"Al-N": {"shortest_A": 3.72}, "Al-Ta": {"shortest_A": 2.7, "within_3.49_A": {"pairs_per_nm2": 38.9, "mean_A": 2.84}}, "Cu-N": {"shortest_A": 3.61}, "Cu-Ta": {"shortest_A": 2.63, "within_3.62_A": {"pairs_per_nm2": 2.8, "mean_A": 2.74}}}, "work_of_separation_J_m2": 3.94, "parted_face": "The faces keep the interface's own arrangement or number of atoms, so they aren't both perfect.", "work_of_adhesion_against_a_perfect_face_J_m2": 3.65, "work_of_parting_one_layer_within_the_wire_J_m2": 2.19, "found_by": "learned potentials' searches over translations and the number of the wire's formula units, with the lowest forms relaxed in r²SCAN. The orientation and termination were chosen, and the interface was kept sharp."}, "doubts": ["Some of these results are doubtful; see the notes after them."], "in_the_perfect_crystal": [{"form": "in place of Cu", "r²SCAN": {"site_without_the_guest": {"neighbours": "2 Cu at a mean 2.40 Å and 8 Al at a mean 2.56 Å", "Voronoi_volume_A3": 12.1}, "guest_to_neighbours_A": {"Cu": [2.35, 2.36], "Al": [2.64, 2.64, 2.64, 2.64, 2.64, 2.64, 2.64, 2.64]}, "guest_Voronoi_volume_A3": 13.0, "largest_move_of_the_host_A": 0.09, "guest_Bader_charge_e": -2.14}}], "at_the_interface": [{"form": "in place of Cu, 1.0 Å from the plane (the roomiest site)", "such_places_per_nm2": 0.93, "r²SCAN": {"site_without_the_guest": {"neighbours": "1 Cu at a mean 2.37 Å, 6 Al at a mean 2.76 Å and 3 Ta at a mean 2.74 Å", "Voronoi_volume_A3": 14.9}, "guest_to_neighbours_A": {"Cu": [2.27], "Ta": [2.62, 2.64, 2.69], "Al": [2.66, 2.79, 2.87, 2.89, 2.9, 3.04]}, "guest_Voronoi_volume_A3": 15.4, "largest_move_of_the_host_A": 0.18, "segregation_energy_eV": -1.27}}, {"form": "in place of Cu, 2.9 Å from the plane", "such_places_per_nm2": 0.93, "r²SCAN": {"site_without_the_guest": {"neighbours": "3 Cu at a mean 2.44 Å and 7 Al at a mean 2.65 Å", "Voronoi_volume_A3": 13.2}, "guest_to_neighbours_A": {"Cu": [2.27, 2.32, 2.5], "Al": [2.61, 2.64, 2.65, 2.67, 2.77, 2.95, 3.07]}, "guest_Voronoi_volume_A3": 14.2, "largest_move_of_the_host_A": 0.41, "guest_Bader_charge_e": -1.22, "segregation_energy_eV": -0.14}}, {"form": "in place of Cu, 3.0 Å from the plane (the tightest site)", "such_places_per_nm2": 0.93, "r²SCAN": {"site_without_the_guest": {"neighbours": "1 Cu at a mean 2.33 Å and 7 Al at a mean 2.46 Å", "Voronoi_volume_A3": 12.6}, "guest_to_neighbours_A": {"Cu": [2.25], "Al": [2.48, 2.51, 2.56, 2.58, 2.59, 2.59, 2.6]}, "guest_Voronoi_volume_A3": 13.8, "largest_move_of_the_host_A": 0.28, "segregation_energy_eV": -0.14}}, {"form": "off its site, 3.7 Å from the plane, with one Cu site left empty 2.0 Å away", "such_places_per_nm2": 0.93, "r²SCAN": {"site_without_the_guest": {"neighbours": "7 Al at a mean 2.48 Å and 1 Cu at a mean 2.40 Å", "Voronoi_volume_A3": 12.8}, "guest_off_that_site_A": 2.05, "guest_to_neighbours_A": {"Cu": [2.41, 2.51], "Al": [2.51, 2.52, 2.54, 2.56, 2.63, 2.85]}, "guest_Voronoi_volume_A3": 15.1, "largest_move_of_the_host_A": 1.54, "segregation_energy_eV": -0.02}}, {"form": "in place of Cu, 2.9 Å from the plane", "such_places_per_nm2": 0.93, "r²SCAN": {"site_without_the_guest": {"neighbours": "7 Al at a mean 2.49 Å and 1 Cu at a mean 2.41 Å", "Voronoi_volume_A3": 13.0}, "guest_to_neighbours_A": {"Cu": [2.3], "Al": [2.34, 2.46, 2.51, 2.61, 2.72, 2.74, 2.89]}, "guest_Voronoi_volume_A3": 14.4, "largest_move_of_the_host_A": 0.34, "guest_Bader_charge_e": -2.28, "segregation_energy_eV": 0.02}}, {"form": "in place of Cu, 2.8 Å from the plane", "such_places_per_nm2": 0.93, "r²SCAN": {"site_without_the_guest": {"neighbours": "7 Al at a mean 2.51 Å and 1 Cu at a mean 2.44 Å", "Voronoi_volume_A3": 13.5}, "guest_to_neighbours_A": {"Cu": [2.36], "Al": [2.46, 2.54, 2.59, 2.6, 2.65, 2.69, 2.83]}, "guest_Voronoi_volume_A3": 15.0, "largest_move_of_the_host_A": 0.26, "segregation_energy_eV": 0.06}}], "lowest_form": {"segregation_energy_eV": {"r²SCAN": -1.27, "PBEsol": -1.22, "RPBE": -1.05}, "agreement": "The methods agree on the sign. In r²SCAN, PBEsol and RPBE the interface binds the guest. They span 0.22 eV, or 17% of the largest."}, "cohesion": {"method": "The cell is parted between its two materials by 13 Å of vacuum, with a dipole correction, and relaxed. The change in the work of separation is the guest's energy on the faces less that in its lowest form at the interface (Rice and Wang's measure), so a positive one strengthens it and a negative one embrittles it. This is ideal brittle parting, with no plasticity, and it matters only as far as the guest gathers there. r²SCAN relaxed 4 of the potential's forms on the faces. The two materials stay joined at the cell's second interface.", "lab_check": "This sort missed its lab check, of the sign of a guest's effect on adhesion. With the guest in the lowest form that counted on either face, r²SCAN (in some cases r²SCAN+rVV10) had the right sign in 12 of 13 cases where it lowers a measured adhesion, and in 6 of 11 where it raises one (3 of 11 before we found values on oxides' faces unsound, and stopped counting them). With the guest kept on the wire's face those were 9 of 13 and 9 of 11. Most of the measurements are loose, and a bare face can be far more reactive than a real one.", "doubts": ["Some of these results are doubtful; see the notes after them."], "with_the_guest_on_the_face_of_the_wire": {"form": "in place of Cu, 0.7 Å beneath the outermost plane of the face of CuAl2, though open to the vacuum", "r²SCAN": {"site_without_the_guest": {"neighbours": "5 Al at a mean 2.53 Å and 1 Cu at a mean 2.45 Å"}, "guest_off_that_site_A": 0.51, "guest_to_neighbours_A": {"Cu": [2.52], "Al": [2.52, 2.55, 2.58, 2.58]}, "largest_move_of_the_host_A": 1.83, "guest_Bader_charge_e": -1.57, "change_in_work_function_eV": -0.01, "segregation_energy_eV": -1.02}, "change_in_work_of_separation_eV_per_guest": {"r²SCAN": 0.25, "PBEsol": 0.34, "RPBE": 0.26}, "at_this_coverage": {"r²SCAN": {"J_m2": 0.04, "percent_of_the_clean_work": 0.9}}, "agreement": "The methods agree on the sign. In r²SCAN, PBEsol and RPBE it raises the work of this parting, which may not be the easiest. They span 0.09 eV, or 26% of the largest."}, "with_the_guest_on_the_face_of_the_other_material": "No form there counted, so there's no value, though that parting may be the easier one.", "notes_on_the_results": {"doubts": ["Relaxed again without the guest, the host of the form on the CuAl2 ends in another form, 0.30 eV below the clean parted cell in r²SCAN. The guest's energies there count from that host. If it takes that form only once the guest has gone, they're too high by as much.", "A form on the faces that relaxed about 0.6 eV lower isn't counted, since in it the guest or a host's atom moved to the other element's site.", "In r²SCAN, on the faces, the cell without the guest is magnetic, which may be an artefact.", "The clean CuAl2 parts more easily within itself, so this isn't where the joint would break, and its own atoms may also gain by staying on the other face.", "So its faces are metastable, and the value of a guest that disturbs them is unsure by up to about 0.5 eV."]}}, "structure": {"about": "The lowest form at the interface, relaxed in r²SCAN, in Å, from the guest outwards. The interface is normal to z.", "cell": [[6.001, 6.001, 0.0], [-12.001, 6.001, 0.0], [-0.606, -0.121, 23.986]], "atoms": "Si 0.00 0.00 0.00; Cu 0.31 -1.12 -1.96; Ta -1.19 1.10 2.05; Ta 1.63 0.30 2.06; Al 1.87 1.89 -0.23; Ta -0.36 -1.71 2.05; Al -1.87 -2.04 -0.34; Al 2.77 -0.75 -0.21; Al -0.84 2.74 -0.32; Al -2.80 0.71 -0.23; Al 0.90 -2.90 -0.26; Al -0.38 1.21 -3.08; N 0.01 -0.09 3.51; Ta 0.81 3.09 2.04; Cu -2.45 2.16 -2.07; Ta -3.17 -0.91 2.03; Al 2.48 0.07 -3.05; Cu 2.64 -2.30 -2.00; Ta 2.44 -2.50 2.07; Al -1.72 -1.81 -3.26; Cu 0.42 -0.83 -4.34; N 2.01 1.92 3.50; N -0.80 2.71 3.51; Cu 3.49 2.15 -1.93; N -1.99 -2.09 3.50; N -2.80 0.71 3.50; N 2.81 -0.89 3.51; Al 1.44 3.28 -2.88; N 0.82 -2.89 3.50; Al -3.57 0.17 -3.04; Al 0.97 -3.11 -3.43; Ta 3.62 2.31 2.02; Ta -1.99 3.89 2.00; Al -4.64 -1.42 -0.18; Ta -4.00 1.90 2.01; Ta 4.42 -0.49 2.02; Ta 0.43 -4.49 2.01; Al 4.94 1.00 -0.30; Al -3.64 3.49 -0.33; Ta 1.61 0.31 4.94; Al 3.64 -3.72 -0.23; Ta -1.19 1.11 4.95; Ta -0.39 -1.69 4.94; Al -1.54 4.18 -3.13; Cu -2.47 2.16 -4.41; Al 5.45 -1.74 -0.20; Al -1.55 0.13 -5.55; Al -5.60 1.42 -0.31; Al 1.41 1.16 -5.55; Ta 0.81 3.11 4.95; Cu 3.40 2.09 -4.35; Al 4.75 -1.90 -3.00; Ta -3.19 -0.90 4.95; Ta 2.42 -2.50 4.94; N 4.81 1.12 3.49; N -4.78 -1.30 3.50; N -3.60 3.50 3.49; Cu -5.79 -0.55 -1.96; Al 5.32 0.93 -3.04; N 3.62 -3.70 3.50; Al 2.50 -1.79 -5.46; Al -4.44 3.13 -3.16; Ta -5.98 -0.11 2.06; Al -0.56 -2.91 -5.60; Al -0.42 3.08 -5.55; N 0.00 -0.09 6.39; Cu 3.39 -3.75 -4.09; Ta 5.23 -3.31 2.03; Ta 3.62 2.31 4.94; Ta 3.23 -5.31 2.04; Ta -1.99 3.90 4.94; Ta -3.99 1.90 4.94; Ta 4.42 -0.49 4.93; Ta 0.42 -4.50 4.93; N -5.59 1.50 3.51; Al -3.53 -1.86 -5.49; N 5.61 -1.69 3.50; Cu 0.52 -0.82 -6.79; N 2.01 1.92 6.39; N -0.79 2.71 6.41; N -1.99 -2.09 6.39; Al 4.38 0.05 -5.48; N -2.79 0.71 6.41; N 2.81 -0.89 6.38; N 0.81 -2.89 6.39; Cu 6.74 -0.90 -1.95; Cu -5.55 -0.84 -4.34; Al -4.60 1.25 -5.45; Al -6.47 1.35 -3.21; Al 1.43 -4.79 -5.54; Cu -2.45 2.22 -6.78; Al -7.59 -0.52 -0.27; Ta 7.22 -1.31 2.04; Al 7.68 0.38 -0.23; Al -3.41 4.24 -5.46; Ta -5.99 -0.10 4.95; Cu 3.41 2.06 -6.77; Cu 6.54 -0.84 -4.34; Ta 5.22 -3.30 4.94; Ta 3.22 -5.30 4.94; Ta 1.61 0.31 7.83; Ta -0.39 -1.69 7.84; Ta -1.19 1.11 7.87; N 4.81 1.11 6.38; N -4.79 -1.29 6.41; Al -1.64 -1.74 -7.75; N -3.59 3.50 6.40; Al -0.53 1.11 -8.07; N 3.62 -3.69 6.39; Al 5.47 -2.85 -5.49; N -7.59 -0.50 3.50; N 7.61 0.31 3.50; Cu 3.46 -3.82 -6.62; Al -3.48 0.11 -7.68; Al 1.48 -2.89 -7.83; Ta 0.81 3.11 7.87; Ta -3.19 -0.89 7.87; Ta 2.41 -2.50 7.83; N -5.59 1.51 6.40; N 5.61 -1.70 6.39; Al 1.49 3.15 -8.05; Cu -5.58 -0.90 -6.74; Ta 7.21 -1.30 4.94; Al 2.35 0.25 -8.54; Ta 3.61 2.31 7.84; Ta -1.99 3.91 7.86; Ta 4.41 -0.50 7.83; Ta -3.99 1.90 7.86; Ta 0.41 -4.49 7.84; Al 8.56 0.21 -3.06; Al 4.32 -1.69 -7.87; Cu 0.24 -1.18 -9.14; N 0.01 -0.10 9.28; Al -7.61 0.18 -5.38; Cu 6.48 -0.83 -6.69; Al -4.52 3.14 -7.72; Al -1.28 3.90 -8.64; Al 5.53 1.17 -7.81; N 2.02 1.91 9.28; N 2.81 -0.89 9.23; N -2.00 -2.09 9.29; N 0.80 -2.90 9.26; Cu -2.80 1.93 -9.12; N -0.80 2.72 9.33; N -2.79 0.70 9.32; Ta -5.99 -0.09 7.86; N -7.59 -0.49 6.40; N 7.61 0.31 6.39; Ta 3.21 -5.29 7.84; Ta 5.21 -3.30 7.87; Al -6.48 1.21 -7.67; Cu 3.79 2.38 -9.12; Cu 3.42 -4.03 -9.01; N 4.81 1.12 9.26; N -3.60 3.51 9.28; Cu -5.33 -0.55 -9.10; N -4.78 -1.30 9.32; N 3.61 -3.68 9.30; Ta 7.21 -1.30 7.84; Al -1.45 0.21 -10.66; Ta 1.63 0.28 10.69; Al 0.71 1.94 -10.65; Ta -0.37 -1.73 10.73; Ta -1.17 1.07 10.80; N -5.59 1.51 9.31; N 5.60 -1.70 9.30; Cu 1.19 -0.39 -11.11; Al -1.04 -2.33 -10.90; Ta 2.39 -2.47 10.71; Al 1.60 -2.87 -10.76; Ta 0.84 3.09 10.80; Cu 6.74 -0.74 -9.03; Ta -3.17 -0.92 10.85; Al -3.57 -1.91 -10.66; Cu -1.61 2.57 -11.04; Al 3.66 -1.01 -10.85; Ta 3.64 2.29 10.72; Ta 4.38 -0.47 10.70; Ta -3.96 1.90 10.76; Cu 3.05 1.46 -11.12; Ta -2.01 3.93 10.76; Al -4.19 0.82 -10.86; Ta 0.41 -4.49 10.78; Al 8.80 -0.10 -7.74; Al 5.85 -3.20 -9.74; Cu 0.08 4.26 -11.03; N 7.59 0.33 9.27; N -7.59 -0.48 9.28; Al -3.75 3.58 -10.82; Al 5.52 1.04 -10.76; Ta -5.99 -0.12 10.75; Ta 3.20 -5.30 10.72; Cu 3.93 -3.50 -11.22; Ta 5.23 -3.32 10.84; Cu 6.15 -1.28 -11.21; Al -6.94 0.39 -10.84; Ta 7.22 -1.29 10.72; Al 8.24 0.42 -10.87"}, "notes_on_the_results": {"doubts": ["The clean interface is only metastable. "]}, "run_times": ["relaxations with the learned potential PET-MAD, which propose the guest's sites, 3 runs (96 to 198 atoms): 124 to 615 s each on 16 vCPUs (AMD EPYC).", "r²SCAN relaxation, 2 runs (96 atoms): 94 to 141 s each on 8 vCPUs (AMD EPYC, Intel Xeon).", "r²SCAN single point, with a search for lower electronic states, in the DFT code, 2 runs (96 atoms): 359 to 544 s each on 8 vCPUs (AMD EPYC, Intel Xeon).", "PBEsol stresses of the perfect crystal, for its lattice, in the DFT code (6 atoms): 51 s on 16 vCPUs (AMD EPYC).", "PBEsol single point, with a search for lower electronic states, in the DFT code, 2 runs (96 atoms): 186 to 436 s each on 8 vCPUs (Intel Xeon).", "RPBE stresses of the perfect crystal, for its lattice, in the DFT code (6 atoms): 49 s on 16 vCPUs (AMD EPYC).", "RPBE single point, with a search for lower electronic states, in the DFT code, 2 runs (96 atoms): 235 to 282 s each on 8 vCPUs (AMD EPYC, Intel Xeon).", "r²SCAN relaxation, 9 runs (198 atoms): 432 to 2,561 s each on 16 vCPUs (AMD EPYC, Intel Xeon).", "r²SCAN single point, with a search for lower electronic states, in the DFT code (198 atoms): 1,710 s on 16 vCPUs (AMD EPYC).", "r²SCAN single point, with a search for lower electronic states, in the DFT code, 9 runs (198 atoms): 59 to 500 s each on one H100.", "PBEsol single point, with a search for lower electronic states, in the DFT code, 4 runs (198 atoms): 35 to 79 s each on one H100.", "PBEsol single point, with a search for lower electronic states, in the DFT code, 2 runs (198 atoms): 38 to 74 s each on one H200.", "RPBE single point, with a search for lower electronic states, in the DFT code, 4 runs (198 atoms): 36 to 213 s each on one H100.", "RPBE single point, with a search for lower electronic states, in the DFT code, 2 runs (198 atoms): 30 to 178 s each on one H200.", "r²SCAN relaxation (198 atoms): 26 s on one H200.", "r²SCAN relaxation, 7 runs (198 atoms): 26 to 93 s each on one H100.", "r²SCAN single point, with a search for lower electronic states, in the DFT code (198 atoms): 482 s on one H200."]}